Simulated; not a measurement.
{"formula": "CaNi2Cu", "space_group": "R3m", "property": "Bader charges", "method": {"name": "r²SCAN, with Bader's analysis of the density", "program": "our DFT code", "known_error": "In our tests on over 100 crystals, our DFT code's and VASP's mean charges of an element differed by 0.01 e in the median, and by about 0.3 e at most, in perchlorates, where our DFT code's match a calculation with all the electrons."}, "notes": ["Sites are numbered by element in the order of the structure's list, and are given only where an element's atoms differ by 0.05 e or more.", "A Bader charge is not an oxidation state: in a salt it's usually smaller, and in an alloy it also counts how the atoms share the space.", "Our own script averages the atoms' charges, and gives any maximum of the density on a bond between two like atoms of a non-metal or metalloid to those atoms.", "Electrons between the atoms, as in an electride, count as an atom's unless the density has a maximum there."], "caution": "The crystal's structure or ground state is in some doubt; see the notes after the results.", "structure": {"cell": {"a": 4.025, "c": 14.458}, "sites": [["Ca", "3a", 0, 0, 0], ["Ni", "3a", 0, 0, 0.1898], ["Ni", "3a", 0, 0, 0.5103], ["Cu", "3a", 0, 0, 0.8082]], "relaxed_in": "r²SCAN", "starting_structure": "a calculated one from the Alexandria database"}, "values": {"mean_charges_e": {"Ca": 1.39, "Ni": -0.48, "Cu": -0.43}, "charges_of_unlike_sites_e": {"Ni1": -0.52, "Ni2": -0.44}, "mean_basin_volumes_Å3": {"Ca": 14.6, "Ni": 17.8, "Cu": 17.4}}, "ground_state": {"method": "r²SCAN", "program": "our DFT code", "energy_above_hull_meV_per_atom": 60, "magnetic_order": "ferromagnetic", "kind_of_order_is_decided_in_this_method": false}, "notes_on_the_results": {"notes": ["The remaining notes are on the crystal's structure and ground state.", "Another structure of this formula, one from OQMD in space group R-3m, lies 58 meV per atom below the crystal.", "The magnetic order is undecided, since the lowest states are too close to rank with confidence. DFT often gives a metal weak moments that the real one lacks, so this one's may not be real."]}, "run_times": {"this_property": ["Our DFT code, r²SCAN single point with Bader charges (4 atoms, 4,000 k-points, spin-polarised): 75 s on 16 vCPUs (Intel Xeon)."]}}